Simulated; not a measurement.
{"formula": "Ba4SrSn5O15", "space_group": "P4/mmm", "property": "band gap", "method": {"name": "HSE06, without phonons or spin–orbit coupling, but for the values that name the coupling", "program": "dft", "known_error": "In our tests on 31 oxides and halides of Zn, Cd, Ga, In, Ge, Sn or Sb, HSE06's gap was nearly always narrower than the measured one, by 0.55 eV on average."}, "notes": ["Whether the gap is direct is left open, since the calculated cell is nearly 5 copies of a smaller one, whose bands it folds together.", "The change that spin–orbit coupling makes to the gap is from HSE06 made self-consistent with it."], "structure": {"cell": {"a": 4.117, "c": 20.585}, "sites": [["Ba", "2g", 0, 0, 0.1979], ["Ba", "2g", 0, 0, 0.3994], ["Sr", "1a", 0, 0, 0], ["Sn", "1d", 0.5, 0.5, 0.5], ["Sn", "2h", 0.5, 0.5, 0.098], ["Sn", "2h", 0.5, 0.5, 0.2989], ["O", "1c", 0.5, 0.5, 0], ["O", "2e", 0, 0.5, 0.5], ["O", "2h", 0.5, 0.5, 0.1985], ["O", "2h", 0.5, 0.5, 0.3995], ["O", "4i", 0, 0.5, 0.0963], ["O", "4i", 0, 0.5, 0.2988]], "relaxed_in": "r²SCAN", "starting_structure": "a calculated one from the Materials Project"}, "values": {"band_gap_eV": 2.56, "gap_type": null, "least_direct_gap_eV": null, "band_gap_with_spin_orbit_eV": 2.56}, "ground_state": {"method": "r²SCAN", "program": "dft", "energy_above_hull_meV_per_atom": 7, "band_gap_eV": 1.62, "band_gap_with_spin_orbit_eV": 1.63, "magnetic_order": "none"}, "run_times": {"this_property": ["HSE06 single point with band energies, 2 runs (25 atoms): 22 s (16 k-points, bands at 1 k-point) and 59 s (36 k-points, bands at 3 k-points) on 16 vCPUs (AMD EPYC).", "HSE06+SOC single point with band energies (25 atoms, 16 k-points, bands at 1 k-point): 1.8 min on 32 vCPUs (AMD EPYC).", "Together these used 79 vCPU-minutes."]}}